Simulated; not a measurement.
{"formula": "Sr11InSb9", "space_group": "Iba2", "property": "Mössbauer parameters", "of": {"nucleus": "121Sb"}, "method": {"name": "r²SCAN+rVV10", "program": "dft", "known_error": "In our tests its isomer shifts missed 16 measured ones by 0.5 mm/s on average, and its quadrupole couplings missed 83 measured ones of various elements, three of them Sb's, by 10% in the median."}, "notes": ["The parameters are for atoms at rest. Velocities are for the γ ray of 37.13 keV. The coupling is eQVzz, for the ground level's tabulated quadrupole moment Q of −543 mb (Stone, IAEA, INDC(NDS)-0833, 2021). A site's number counts its element's sites in the structure's order.", "The isomer shift is against InSb, from the density at the nucleus by a straight line that is fitted to the measured shifts of 16 sites. In our tests that line put InSb itself at +0.47 mm/s, and not at zero. How well it ranks similar crystals hasn't been tested.", "Spin–orbit coupling is left out, which can move the gradients at and beside In and Sb. In our tests it moved some heavy elements' by next to nothing, and Bi's in Bi₂Se₃ by over half.", "Where the asymmetry is near 1, the signs and Vzz's axis say little.", "The remaining notes are on the crystal's structure and ground state.", "Without spin–orbit coupling, a narrow gap in r²SCAN+rVV10 of a compound of Sb, Te, Hg or Tl can be too wide as well as too narrow."], "values": {"sites": {"Sb1": {"isomer_shift_mm_per_s": 1.58, "quadrupole_coupling_mm_per_s": -4.61, "Vzz_1e21_V_per_m2": 10.5, "asymmetry": 0.04, "Vzz_axis": "at 79° to its shortest bond (to Sr)"}, "Sb2": {"isomer_shift_mm_per_s": 0.43, "quadrupole_coupling_mm_per_s": -14.93, "Vzz_1e21_V_per_m2": 34.0, "asymmetry": 0.62, "Vzz_axis": "towards a neighbouring Sb"}, "Sb3": {"isomer_shift_mm_per_s": 0.92, "quadrupole_coupling_mm_per_s": -7.67, "Vzz_1e21_V_per_m2": 17.5, "asymmetry": 0.39, "Vzz_axis": "towards a neighbouring In"}, "Sb4": {"isomer_shift_mm_per_s": 0.52, "quadrupole_coupling_mm_per_s": -13.0, "Vzz_1e21_V_per_m2": 29.7, "asymmetry": 0.28, "Vzz_axis": "towards a neighbouring In"}, "Sb5": {"isomer_shift_mm_per_s": 1.3, "quadrupole_coupling_mm_per_s": -3.65, "Vzz_1e21_V_per_m2": 8.32, "asymmetry": 0.91, "Vzz_axis": "at 84° to its shortest bond (to Sr)"}}, "mean_isomer_shift_mm_per_s": 0.88}, "structure": {"cell": {"a": 12.423, "b": 13.13, "c": 17.573}, "sites": [["Sr", "4a", 0, 0, 0], ["Sr", "8c", 0.0734, 0.2777, 0.0219], ["Sr", "8c", 0.0902, 0.2727, 0.3381], ["Sr", "8c", 0.1589, 0.1739, 0.6797], ["Sr", "8c", 0.1835, 0.4464, 0.5514], ["Sr", "8c", 0.1855, 0.442, 0.8098], ["In", "4a", 0, 0, 0.2862], ["Sb", "4b", 0, 0.5, 0.4286], ["Sb", "8c", 0.0339, 0.396, 0.1828], ["Sb", "8c", 0.1291, 0.1164, 0.1767], ["Sb", "8c", 0.1464, 0.1385, 0.8684], ["Sb", "8c", 0.1766, 0.1782, 0.4974]], "relaxed_in": "r²SCAN+rVV10", "starting_structure": "a measured one from the Crystallography Open Database"}, "ground_state": {"method": "r²SCAN+rVV10", "program": "dft", "energy_above_hull_meV_per_atom": 0, "magnetic_order": "none"}, "notes_on_the_results": {"notes": ["By Löwdin's projections, Sb2's valence shell holds 1.52 s and 3.75 p electrons, of which the p orbital along the axis of Vzz holds 0.97 electrons, and the two across it 1.39 each on average; Sb3's valence shell holds 1.49 s and 3.88 p electrons, of which the p orbital along the axis of Vzz holds 1.14 electrons, and the two across it 1.37 each on average; Sb4's valence shell holds 1.50 s and 3.81 p electrons, of which the p orbital along the axis of Vzz holds 1.04 electrons, and the two across it 1.38 each on average. These counts move charge from anions to cations, so they compare only between sites with like neighbours, and to about 0.03 electron. In our tests such counts followed large changes of a gradient, but not always those of about 10%. In a few test crystals an s electron was worth about −19 mm/s of shift, and a p electron +1."]}, "run_times": {"this_property": ["r²SCAN+rVV10 single point with electric field gradients (42 atoms, 3×3×3 k-mesh): 62 s on 16 vCPUs (AMD EPYC).", "r²SCAN+rVV10 single point (42 atoms, 3×3×3 k-mesh): 2.0 min on 16 vCPUs (AMD EPYC).", "Together these used 48 vCPU-minutes."]}}